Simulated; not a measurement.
{"formula": "Ag2AuF", "space_group": "R3m", "property": "Mössbauer parameters", "of": {"nucleus": "197Au"}, "method": {"name": "r²SCAN", "program": "dft", "known_error": "Those of linear gold(I) were 11 to 38% too small, and those of square-planar gold(III) up to 1.9 mm/s off, most of all where the measured one is near zero."}, "notes": ["Spin–orbit coupling is left out, which can move the gradients at and beside Au. In our tests it moved some heavy elements' by next to nothing, and Bi's in Bi₂Se₃ by over half."], "values": {"sites": {"Au": {"isomer_shift_mm_per_s": null, "quadrupole_splitting_mm_per_s": 0.09, "Vzz_1e21_V_per_m2": 0.85, "asymmetry": 0, "Vzz_axis": "along c"}}}, "structure": {"cell": {"a": 2.963, "c": 24.382}, "sites": [["Ag", "3a", 0, 0, 0], ["Ag", "3a", 0, 0, 0.1885], ["Au", "3a", 0, 0, 0.4275], ["F", "3a", 0, 0, 0.5947]], "relaxed_in": "r²SCAN", "starting_structure": "a calculated one from the Alexandria database"}, "ground_state": {"method": "r²SCAN", "program": "dft", "energy_above_hull_meV_per_atom": 0, "magnetic_order": "none"}, "notes_on_the_results": {"notes": ["The parameters are for atoms at rest. Velocities are for the γ ray of 77.3 keV. The splitting has the sign of eQVzz, for the ground level's tabulated quadrupole moment Q of +547 mb (Stone, IAEA, INDC(NDS)-0833, 2021).", "At Au the isomer shift comes out as −0.26 mm/s.", "At Au, a coarser mesh of k-points changes the quadrupole splitting by 0.01 mm/s.", "By Löwdin's projections in the DFT code, Au's d orbitals hold 9.78 electrons, and dxy + dx²−y² − (dxz + dyz)/2 − dz² is 0.00, with z along the axis of Vzz. These counts move charge from anions to cations, so they compare only between sites with like neighbours, and to about 0.03 electron. A positive imbalance makes Vzz more positive, but uneven p orbitals, which aren't counted, often outweigh it.", "The isomer shift is against a source in Pt, from the density at the nucleus by a straight line that is fitted to the measured shifts of 12 sites. It misses those by nearly a fifth of their range, so the shift isn't given as a value."]}, "run_times": {"this_property": ["r²SCAN single point with electric field gradients (4 atoms, 21,296 k-points): 3.5 min on 4 vCPUs (Intel Xeon).", "r²SCAN single point with electric field gradients on a coarser k-mesh as a check (4 atoms, 6,272 k-points): 87 s on 4 vCPUs (Intel Xeon).", "r²SCAN single point (4 atoms, 4,624 k-points): 57 s on 4 vCPUs (AMD EPYC).", "Together these used 24 vCPU-minutes."]}}